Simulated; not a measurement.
{"series": "Capture at the levels of C_O–v_O in β-Ga₂O₃", "what_changes": "the charge", "about": "These values are gathered from the members' own records, and the series may have further members that aren't given here. A pair of members is compared in the methods that have both. The methods disagree on it if two put it in opposite orders, each by more than any stated margin, and it's otherwise too close to tell if one is within that margin. Signs are counted likewise. A percentage is null where the mean size is within the margin. Agreement between methods doesn't show that they're right.", "quantities": [{"quantity": "the level above the valence band, in eV", "methods_and_checks": ["DFT, in supercells of 120 to 224 sites, with the screened hybrid HSE06, r²SCAN with 1/ε∞ of exact exchange (DD-r²SCAN), the middle-range hybrid HISS and plain r²SCAN. Each has its own band edges and its own curves, along the line between the two charges' minima. A small v is a vacancy. HSE06's levels passed their lab check, missing 55 measured ones, mostly in Si, Ge and GaN, by 0.13 eV on average (10% of the gap), while HISS's and r²SCAN's failed it. HSE06's differences within a host missed by 0.14 eV, nearly their own mean size, its only three in oxides were about 0.4 eV too shallow, and no gate oxide or silicon nitride was checked."], "members": [{"member": "(+3/+2)", "note": "It lies on site 2 of O's 3 kinds (4 Ga at a mean 2.01 Å in the crystal) and site 3 of O's 3 kinds (3 Ga at a mean 1.87 Å in the crystal). +3 is never the stable charge. Its own record has further notes.", "HSE06": 1.16, "DD-r²SCAN": 1.93, "HISS": 1.78}, {"member": "(0/-1)", "note": "It lies on site 1 of O's 3 kinds (3 Ga at a mean 1.91 Å in the crystal) and site 2 of O's 3 kinds (4 Ga at a mean 2.01 Å in the crystal). -1 is never the stable charge. Its own record has further notes.", "HSE06": 3.88, "DD-r²SCAN": 4.57, "HISS": 4.58, "r²SCAN": 2.89}]}, {"quantity": "the mean of the two charges' relaxation energies, in eV", "methods_and_checks": ["DFT, in supercells of 120 to 224 sites, with the screened hybrid HSE06, r²SCAN with 1/ε∞ of exact exchange (DD-r²SCAN), the middle-range hybrid HISS and plain r²SCAN. Each has its own band edges and its own curves, along the line between the two charges' minima. A small v is a vacancy. These missed their lab check: 20 in HSE06, mostly in GaN, were too large by 0.17 eV on average (53% of their mean), as an offset and not a factor, though changes within a host were good to 28%."], "members": [{"member": "(+3/+2)", "note": "It lies on site 2 of O's 3 kinds (4 Ga at a mean 2.01 Å in the crystal) and site 3 of O's 3 kinds (3 Ga at a mean 1.87 Å in the crystal). +3 is never the stable charge. Its own record has further notes. r²SCAN's rests on an extended curve.", "HSE06": 1.22, "DD-r²SCAN": 1.32, "HISS": 1.36, "r²SCAN": 1.11}, {"member": "(0/-1)", "note": "It lies on site 1 of O's 3 kinds (3 Ga at a mean 1.91 Å in the crystal) and site 2 of O's 3 kinds (4 Ga at a mean 2.01 Å in the crystal). -1 is never the stable charge. Its own record has further notes. HSE06's, DD-r²SCAN's, HISS's and r²SCAN's rest on an extended curve."}]}, {"quantity": "the classical barrier to capturing an electron, in eV, where the level is in the gap and the curves give one under 2.5", "methods_and_checks": ["DFT, in supercells of 120 to 224 sites, with the screened hybrid HSE06, r²SCAN with 1/ε∞ of exact exchange (DD-r²SCAN), the middle-range hybrid HISS and plain r²SCAN. Each has its own band edges and its own curves, along the line between the two charges' minima. A small v is a vacancy. These missed their lab check: half of 16 in HSE06 were 0.12 to 2.3 eV where the measured activation energy is under 0.09, so a high one doesn't show that the real capture is slow."], "members": [{"member": "(+3/+2)", "note": "It lies on site 2 of O's 3 kinds (4 Ga at a mean 2.01 Å in the crystal) and site 3 of O's 3 kinds (3 Ga at a mean 1.87 Å in the crystal). +3 is never the stable charge. Its own record has further notes."}, {"member": "(0/-1)", "note": "It lies on site 1 of O's 3 kinds (3 Ga at a mean 1.91 Å in the crystal) and site 2 of O's 3 kinds (4 Ga at a mean 2.01 Å in the crystal). -1 is never the stable charge. Its own record has further notes. DD-r²SCAN's and r²SCAN's rest on an extended curve."}]}, {"quantity": "the classical barrier to capturing a hole, in eV, where the level is in the gap and the curves give one under 2.5", "methods_and_checks": ["DFT, in supercells of 120 to 224 sites, with the screened hybrid HSE06, r²SCAN with 1/ε∞ of exact exchange (DD-r²SCAN), the middle-range hybrid HISS and plain r²SCAN. Each has its own band edges and its own curves, along the line between the two charges' minima. A small v is a vacancy. These missed their lab check: half of 16 in HSE06 were 0.12 to 2.3 eV where the measured activation energy is under 0.09, so a high one doesn't show that the real capture is slow."], "members": [{"member": "(+3/+2)", "note": "It lies on site 2 of O's 3 kinds (4 Ga at a mean 2.01 Å in the crystal) and site 3 of O's 3 kinds (3 Ga at a mean 1.87 Å in the crystal). +3 is never the stable charge. Its own record has further notes. DD-r²SCAN's and HISS's rest on an extended curve.", "HSE06": 0.0, "HISS": 0.05}, {"member": "(0/-1)", "note": "It lies on site 1 of O's 3 kinds (3 Ga at a mean 1.91 Å in the crystal) and site 2 of O's 3 kinds (4 Ga at a mean 2.01 Å in the crystal). -1 is never the stable charge. Its own record has further notes."}]}]}